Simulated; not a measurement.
{"formula": "Co3FeS8", "space_group": "R-3", "property": "relaxed structure and formation energy", "method": {"name": "r²SCAN", "program": "dft", "known_error": "On magnetic metals in our tests, it missed measured formation enthalpies by 0.08 eV per atom and volumes by 2% on average. Its competing phases and elements may have used any of our builds. Put on one zero, their energies agreed within 0.13 meV per atom in nine of ten, but about one magnetic run in fifty ended in another state."}, "notes": ["A learned potential took the relaxation's first steps, and DFT finished it. No distortion of lower symmetry was looked for, except any that an order of spins or orbitals brings, so the crystal may be unstable against one.", "The hull is built from a list of measured and predicted phases of these elements, in the same method. Most of those were relaxed by a learned potential and then loosely by DFT, which in a few left the potential's cell as it was.", "In our tests the cohesive energies of 22 transition metals missed by 0.4 eV per atom on average, and a compound carries its elements' errors in proportion.", "The states at the Fermi level are averaged over about 0.1 eV.", "A label such as S1 counts that element's sites, in the structure's order.", "Our list of phases has no other structure of this formula, so none was compared.", "The relaxed crystal is itself among the listed phases, one from the Materials Project.", "Without a U, r²SCAN can turn an insulating sulfide or selenide with moments into a metal, as r²SCAN did GaV₄S₈ in our tests, though most such metals had no gap in HSE06 either.", "r²SCAN can give a metal moments that are too large, or that the real one lacks, and can choose the wrong order."], "structure": {"cell": {"a": 7.771, "c": 9.527}, "sites": [["Co", "9d", 0.5, 0, 0.5], ["Fe", "3b", 0, 0, 0.5], ["S", "6c", 0, 0, 0.1094], ["S", "18f", 0.0185, 0.2554, 0.3719]], "relaxed_in": "r²SCAN", "before_relaxation": {"source": "a calculated one from the Materials Project", "space_group": "R-3", "cell": {"a": 7.763, "c": 9.521}, "sites": [["Co", "9d", 0.5, 0, 0.5], ["Fe", "3b", 0, 0, 0.5], ["S", "6c", 0, 0, 0.1091], ["S", "18f", 0.0191, 0.2556, 0.3719]]}}, "values": {"formation_energy_eV_per_atom": -0.463, "energy_above_hull_meV_per_atom": 12, "cohesive_energy_eV_per_atom": 4.0, "band_gap_eV": 0.0, "states_at_fermi_level_per_eV_per_atom": 0.3, "unenhanced_sommerfeld_coefficient_mJ_per_K2_per_mol_of_atoms": 0.72, "density_g_per_cm3": 4.89, "volume_Å3_per_atom": 13.84, "magnetic_order": "ferromagnetic", "kind_of_order_is_decided_in_this_method": true, "net_moment_μB_per_formula_unit": 3.0, "dimensions_of_bonding": 3, "is_polar": false, "nearest_neighbours_Å": {"S–S": 2.09, "Fe–S": 2.27, "Co–S": 2.31}, "neighbours": {"Co": "6 S (2 at 2.31 and 4 at 2.32 Å) [CoS₆ octahedron, angles 86 to 94°]", "Fe": "6 S at 2.27 Å [FeS₆ octahedron, angles 86 to 94°]", "S1": "1 S at 2.09 Å and 3 Co at 2.31 Å", "S2": "1 S at 2.13 Å, 1 Fe at 2.27 Å and 2 Co at 2.32 Å"}, "shortest_distances_of_other_pairs_Å": {"Co–Co": 3.89, "Co–Fe": 3.89}, "lowest_mixture_of_other_formulas": [{"formula": "CoS2", "space_group": "Pa-3", "share_of_atoms": 0.75, "formation_energy_eV_per_atom": -0.46, "structure_is_from": "the Materials Project"}, {"formula": "FeS2", "space_group": "Pnnm", "share_of_atoms": 0.25, "formation_energy_eV_per_atom": -0.518, "structure_is_from": "the Materials Project"}], "energy_above_that_mixture_meV_per_atom": 12}, "notes_on_the_results": {"notes": ["Through its 6 S, Co shares corners with 8 Co (Co–S–Co 114 to 115°) and 4 Fe. Through its 6 S, Fe shares corners with 12 Co.", "The formation energy is relative to ferromagnetic fcc Co (lower in r²SCAN than its usual form), ferromagnetic bcc Fe and orthorhombic S₈.", "The FeS₂ in the mixture lies 11 meV per atom below its usual form, which is in space group Pa-3 (COD 7700358)."]}, "run_times": {"relaxation_and_ground_state": ["r²SCAN single point, 9 runs: from 6 s (12 atoms, 54 k-points, spin-polarised) to 91 s (12 atoms, 648 k-points, spin-polarised) on 4 vCPUs, summing to 4.4 min.", "r²SCAN single point, 8 runs (spin-polarised): from 7 s (12 atoms, 250 k-points, light settings) to 2.8 min (24 atoms, 288 k-points) on 16 vCPUs (AMD EPYC), summing to 6.2 min.", "r²SCAN single point (24 atoms, 128 k-points, spin-polarised, light settings): 4 s on one H100 GPU.", "r²SCAN relaxation, 3 runs (spin-polarised): from 26 s (12 atoms, 250 k-points, 6 steps) to 58 s (12 atoms, 250 k-points, 9 steps) on 16 vCPUs (AMD EPYC), summing to 2.3 min.", "r²SCAN relaxation (24 atoms, 120 k-points, spin-polarised, 6 steps): 6 s on one H100 GPU.", "r²SCAN single point with band energies, 2 runs (12 atoms, 648 k-points, spin-polarised): 15 s (bands at 31 k-points) and 23 s (bands at 246 k-points) on 16 vCPUs (AMD EPYC).", "Together these used 2.7 vCPU-hours and 10 s of an H100."]}}